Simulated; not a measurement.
{"material": "amorphous Mg₂Nb₂O₇ on 4H-SiC", "family": "amorphous insulators on GaN and silicon carbide", "design": {"channel": "4H-SiC", "host": "Mg", "guest": "Nb", "share": 0.5, "nitrogen": 0}, "what": "one cell of amorphous Mg₂Nb₂O₇", "formula": "Mg20Nb20O70", "method": "Quenched from the melt with the learned potential PET-MAD, which also gave the vibrations, and relaxed with its cell in r²SCAN (our DFT code). The gap with vibrations is from one snapshot, so its difference from the gap at rest is noisy. A gap is at Γ. It passes over one filled level for every 20 anions, and up to as many empty ones that are spread over fewer than ten atoms. The number of empty levels that are passed over is 0 in r²SCAN, 0 in HSE06, and in dielectric-dependent PBE0 0 at rest and 1 in the snapshot. So those four gaps may not all end on the same level. With no empty level passed over in each, and the same filled ones, the gaps would be 3.70, 4.79, 5.95 and 5.51 eV. Our DFT code is version 0.2.0, and VASP is version 6.6.1, in our patched build r10. PET-MAD gives forces in two ways, as the gradient of its energy and by a quicker direct prediction, which needn't agree with it. This cell was quenched with the gradient, and the glasses in the method's own check against measurements with the direct forces. The optical permittivity is from r²SCAN in VASP.", "check_against_measurements": {"summary": "Barriers for holes were compared with 18 photoemission values from three groups, mostly of simple oxides on GaN. A change of insulator within one group's values was 0.63 eV off, against 1.03 eV for predicting no change, but among the metal oxides alone it was hardly better than predicting no change. Barriers for electrons failed the same check (1.6 eV off, no better than no change), and oxynitrides, the interface's own dipole and the other properties are unchecked.", "properties": {"barrier for holes": {"bar": "missed, with an error in a change of 0.63 eV, where 0.5 was allowed and predicting no change gives 1.03", "least_change_taken_as_resolved": "0.65 eV"}}, "failed": {"barrier for electrons": "an error in a change of 1.63 eV, against a bar of 0.50 and 1.60 for predicting no change"}}, "known_limit": "Against 12 measured cases on GaN and SiC, ten of this method's conduction edges were within about 0.8 eV, as often high as low. MgO's was about 3 eV too low, and that of an oxide of Al and Ti 1.5 eV too high. So a change in the barrier for electrons between insulators was no better than predicting none.", "caveats": ["By our own rule, a cell is partly crystallised if its cations' strongest Bragg peak is over half a perfect crystal's. Glassy ones have 0.15 to 0.4 of it, and some lie between.", "The hybrid's gaps of these glasses can miss those of real films by about 2 eV either way. Silica's is 9.9 eV against a measured 8.9 (Afanas'ev and Stesmans, 2000), and MgO's barriers on GaN are 2.3 eV for holes and 0.1 for electrons, against a measured 1.2 and 2.8 (Supardan and colleagues, 2019)."], "quench_ps": 14.4, "partly_crystallised": false, "density_g_cm3": 3.738, "optical_permittivity_zz": 3.418, "gap_ev": {"r2scan": 3.699, "hse06": 4.789, "dielectric_dependent_pbe0": 5.954, "dielectric_dependent_pbe0_with_vibrations": 5.803}, "cations": {"Mg": {"anions_around": 4.8, "median_bond_angstrom": 2.028}, "Nb": {"anions_around": 5.3, "median_bond_angstrom": 1.922}}, "largest_force_left_ev_angstrom": 0.043, "structure_from_learned_potential": {"lattice_angstrom": [[11.587, 0.0, 0.0], [0.0, 11.587, 0.0], [0.0, 0.0, 11.587]], "sites_fractional": [["O", 0.4018, 0.2364, 0.3507], ["O", 0.64, 0.4873, 0.1765], ["O", 0.511, 0.2336, 0.9054], ["O", 0.4549, 0.9452, 0.7232], ["O", 0.9964, 0.7601, 0.0944], ["Mg", 0.2828, 0.9116, 0.3389], ["O", 0.0231, 0.6672, 0.38], ["O", 0.7938, 0.1199, 0.0207], ["O", 0.7911, 0.7109, 0.2271], ["Nb", 0.7448, 0.8619, 0.2117], ["O", 0.5909, 0.4673, 0.9172], ["Mg", 0.2284, 0.9564, 0.8762], ["O", 0.4499, 0.9876, 0.3385], ["O", 0.0171, 0.6871, 0.842], ["Mg", 0.0606, 0.6578, 0.2163], ["O", 0.5538, 0.7145, 0.8497], ["Mg", 0.291, 0.402, 0.3773], ["Nb", 0.1553, 0.1837, 0.1892], ["Mg", 0.3996, 0.7657, 0.7853], ["Nb", 0.918, 0.2409, 0.4619], ["Mg", 0.6727, 0.205, 0.6316], ["O", 0.533, 0.674, 0.3242], ["O", 0.9932, 0.2674, 0.1314], ["Mg", 0.8165, 0.4604, 0.6619], ["O", 0.4258, 0.0486, 0.0851], ["O", 0.3807, 0.6709, 0.63], ["O", 0.1593, 0.5066, 0.7181], ["O", 0.1176, 0.4801, 0.0034], ["O", 0.8481, 0.1824, 0.3265], ["O", 0.1859, 0.307, 0.2778], ["O", 0.5981, 0.3626, 0.3744], ["Mg", 0.9608, 0.7103, 0.5326], ["O", 0.9498, 0.333, 0.6572], ["O", 0.5724, 0.5729, 0.5165], ["O", 0.3404, 0.1023, 0.8553], ["O", 0.9972, 0.3194, 0.8896], ["Nb", 0.6081, 0.522, 0.3671], ["Nb", 0.7711, 0.0374, 0.8913], ["Nb", 0.467, 0.7093, 0.4989], ["O", 0.7575, 0.5851, 0.7679], ["Nb", 0.0532, 0.9082, 0.1398], ["O", 0.7043, 0.9268, 0.3466], ["O", 0.4066, 0.2698, 0.1255], ["O", 0.7659, 0.6606, 0.0121], ["O", 0.3221, 0.1204, 0.5541], ["Nb", 0.4423, 0.1159, 0.244], ["O", 0.0388, 0.069, 0.2159], ["Mg", 0.9315, 0.5248, 0.3842], ["Nb", 0.4666, 0.896, 0.0524], ["O", 0.965, 0.8716, 0.5875], ["O", 0.428, 0.4867, 0.2982], ["O", 0.4078, 0.5897, 0.083], ["O", 0.5917, 0.9933, 0.9251], ["Nb", 0.1508, 0.67, 0.7651], ["Mg", 0.8834, 0.1293, 0.1675], ["O", 0.2125, 0.8351, 0.7539], ["Nb", 0.3826, 0.6403, 0.2275], ["Nb", 0.5114, 0.0636, 0.8004], ["Mg", 0.317, 0.4998, 0.6224], ["O", 0.9984, 0.3713, 0.4267], ["O", 0.9965, 0.1361, 0.5616], ["O", 0.1236, 0.7159, 0.6004], ["Nb", 0.7864, 0.555, 0.1546], ["Nb", 0.9824, 0.3917, 0.0314], ["O", 0.591, 0.1752, 0.2319], ["Nb", 0.5444, 0.3624, 0.7972], ["O", 0.9445, 0.5194, 0.1962], ["O", 0.2025, 0.1923, 0.0308], ["O", 0.1528, 0.8493, 0.2443], ["Nb", 0.4348, 0.218, 0.5165], ["Mg", 0.1506, 0.391, 0.8443], ["O", 0.9175, 0.5505, 0.5599], ["O", 0.1269, 0.9511, 0.009], ["Mg", 0.5211, 0.3572, 0.2137], ["O", 0.8301, 0.8944, 0.9065], ["O", 0.897, 0.1139, 0.8021], ["O", 0.1608, 0.2591, 0.741], ["Mg", 0.5801, 0.9712, 0.4468], ["Mg", 0.907, 0.7502, 0.9511], ["Nb", 0.3543, 0.2342, 0.9789], ["Mg", 0.2838, 0.5367, 0.9876], ["Mg", 0.1841, 0.6619, 0.4347], ["Mg", 0.0652, 0.4595, 0.5744], ["O", 0.2782, 0.6482, 0.8627], ["O", 0.8725, 0.9468, 0.1631], ["O", 0.3103, 0.3749, 0.921], ["O", 0.6816, 0.3578, 0.7135], ["Mg", 0.2629, 0.1352, 0.7059], ["O", 0.336, 0.7429, 0.3991], ["O", 0.8285, 0.4479, 0.0267], ["Nb", 0.1152, 0.9017, 0.6184], ["O", 0.4386, 0.451, 0.7325], ["O", 0.7745, 0.2768, 0.518], ["O", 0.2259, 0.6123, 0.2409], ["O", 0.5892, 0.1357, 0.4909], ["Mg", 0.6842, 0.2174, 0.3702], ["O", 0.6223, 0.8606, 0.1064], ["O", 0.675, 0.0862, 0.7498], ["O", 0.497, 0.2118, 0.6873], ["O", 0.1938, 0.9248, 0.4872], ["Nb", 0.6631, 0.6108, 0.8879], ["O", 0.3754, 0.8668, 0.928], ["O", 0.7678, 0.5319, 0.3436], ["Nb", 0.0099, 0.1965, 0.7215], ["O", 0.3789, 0.3637, 0.5331], ["O", 0.209, 0.5043, 0.4865], ["O", 0.1251, 0.0377, 0.7258], ["O", 0.3948, 0.8112, 0.1679], ["O", 0.5445, 0.8364, 0.5331], ["O", 0.2648, 0.0775, 0.2455]]}, "structure_after_r2scan": {"lattice_angstrom": [[11.535, -0.022, 0.145], [-0.022, 11.485, -0.073], [0.145, -0.073, 11.617]], "sites_fractional": [["O", 0.4035, 0.2283, 0.3447], ["O", 0.6392, 0.4751, 0.1838], ["O", 0.5156, 0.2364, 0.9045], ["O", 0.4598, 0.945, 0.7201], ["O", 0.9968, 0.7526, 0.0962], ["Mg", 0.2802, 0.9143, 0.3414], ["O", 0.0192, 0.6711, 0.3804], ["O", 0.7962, 0.1158, 0.0213], ["O", 0.784, 0.7032, 0.2287], ["Nb", 0.7473, 0.8602, 0.2145], ["O", 0.5846, 0.4781, 0.9156], ["Mg", 0.2199, 0.9711, 0.8738], ["O", 0.4523, 0.9798, 0.337], ["O", 0.0131, 0.6865, 0.84], ["Mg", 0.0615, 0.6529, 0.217], ["O", 0.5393, 0.7438, 0.9024], ["Mg", 0.2856, 0.3971, 0.3811], ["Nb", 0.1613, 0.1785, 0.1869], ["Mg", 0.3893, 0.7812, 0.7836], ["Nb", 0.9218, 0.242, 0.4595], ["Mg", 0.6739, 0.2097, 0.6306], ["O", 0.5316, 0.6666, 0.3252], ["O", 0.9995, 0.263, 0.1282], ["Mg", 0.8124, 0.4742, 0.6696], ["O", 0.4426, 0.0289, 0.0826], ["O", 0.3749, 0.6775, 0.632], ["O", 0.1601, 0.5122, 0.7174], ["O", 0.1177, 0.4815, 0.0025], ["O", 0.8535, 0.1834, 0.324], ["O", 0.1845, 0.3012, 0.2804], ["O", 0.59, 0.3534, 0.3888], ["Mg", 0.9573, 0.7175, 0.5356], ["O", 0.9463, 0.3409, 0.6624], ["O", 0.5626, 0.5703, 0.5194], ["O", 0.3417, 0.1103, 0.8488], ["O", 0.0034, 0.3156, 0.8875], ["Nb", 0.6029, 0.5138, 0.3725], ["Nb", 0.7732, 0.0363, 0.8899], ["Nb", 0.4625, 0.7101, 0.4973], ["O", 0.7366, 0.6074, 0.7702], ["Nb", 0.0551, 0.9027, 0.1405], ["O", 0.7074, 0.9297, 0.3489], ["O", 0.4059, 0.2592, 0.124], ["O", 0.7649, 0.6524, 0.0152], ["O", 0.3366, 0.1087, 0.5513], ["Nb", 0.4498, 0.0996, 0.2326], ["O", 0.0445, 0.0661, 0.2197], ["Mg", 0.9277, 0.5269, 0.3894], ["Nb", 0.478, 0.873, 0.0278], ["O", 0.9594, 0.8789, 0.5954], ["O", 0.4268, 0.4787, 0.3051], ["O", 0.4074, 0.5633, 0.087], ["O", 0.5949, 0.9905, 0.9163], ["Nb", 0.1502, 0.6764, 0.7642], ["Mg", 0.8888, 0.1257, 0.1655], ["O", 0.2094, 0.8425, 0.7525], ["Nb", 0.385, 0.6305, 0.2264], ["Nb", 0.5151, 0.0663, 0.7971], ["Mg", 0.316, 0.501, 0.6203], ["O", 0.0001, 0.3763, 0.4292], ["O", 0.0004, 0.1424, 0.5614], ["O", 0.1201, 0.7214, 0.6003], ["Nb", 0.7859, 0.546, 0.1608], ["Nb", 0.9847, 0.3875, 0.0312], ["O", 0.595, 0.1728, 0.2314], ["Nb", 0.54, 0.3673, 0.7926], ["O", 0.9442, 0.5142, 0.1992], ["O", 0.205, 0.1873, 0.0255], ["O", 0.1598, 0.8458, 0.2388], ["Nb", 0.4383, 0.2168, 0.5048], ["Mg", 0.1553, 0.3942, 0.8405], ["O", 0.9143, 0.5573, 0.5647], ["O", 0.1166, 0.952, 0.0057], ["Mg", 0.5152, 0.3438, 0.223], ["O", 0.8297, 0.8911, 0.904], ["O", 0.8993, 0.1146, 0.8005], ["O", 0.1641, 0.2689, 0.7278], ["Mg", 0.5787, 0.9699, 0.4485], ["Mg", 0.9063, 0.7498, 0.9551], ["Nb", 0.357, 0.2373, 0.975], ["Mg", 0.2828, 0.5412, 0.9844], ["Mg", 0.1814, 0.6648, 0.4319], ["Mg", 0.0627, 0.4639, 0.5771], ["O", 0.2757, 0.6571, 0.8639], ["O", 0.8784, 0.9435, 0.1643], ["O", 0.3144, 0.3782, 0.9164], ["O", 0.6813, 0.3671, 0.7133], ["Mg", 0.2678, 0.1431, 0.6989], ["O", 0.3353, 0.7469, 0.3977], ["O", 0.8293, 0.4396, 0.0303], ["Nb", 0.1111, 0.9079, 0.6198], ["O", 0.4394, 0.4594, 0.7275], ["O", 0.7773, 0.2775, 0.5159], ["O", 0.2267, 0.6093, 0.2449], ["O", 0.5935, 0.134, 0.4922], ["Mg", 0.6882, 0.2135, 0.3695], ["O", 0.6332, 0.8718, 0.1088], ["O", 0.6786, 0.0924, 0.7488], ["O", 0.4992, 0.2188, 0.6865], ["O", 0.1854, 0.9307, 0.4851], ["Nb", 0.6526, 0.6236, 0.9003], ["O", 0.3608, 0.8836, 0.9247], ["O", 0.7647, 0.5216, 0.3479], ["Nb", 0.0103, 0.2046, 0.7218], ["O", 0.3681, 0.3565, 0.5357], ["O", 0.2085, 0.5088, 0.4869], ["O", 0.1275, 0.0455, 0.7271], ["O", 0.4114, 0.787, 0.1469], ["O", 0.5484, 0.8321, 0.5326], ["O", 0.2715, 0.0717, 0.2393]]}, "run_times": ["r²SCAN and HSE06 on the channel's crystal in our DFT code (8 atoms): 8 s on 16 vCPUs (Intel Xeon).", "melt and quench of the insulator on the channel with PET-MAD, 10 runs (279 atoms): 679 to 2,061 s each on 16 vCPUs (AMD EPYC, Intel Xeon).", "r²SCAN relaxation of the stack in our DFT code, 10 runs (375 atoms): 231 to 369 s each on 16 vCPUs (AMD EPYC, Intel Xeon).", "melt, quench and vibrations of the glass with PET-MAD, on its energy's gradient, 6 runs (110 atoms): 4,148 to 4,518 s each on 4 vCPUs (AMD EPYC).", "r²SCAN relaxation of the glass in our DFT code, 6 runs (110 atoms): 170 to 470 s each on 16 vCPUs (AMD EPYC, Intel Xeon).", "levels of the glass in our DFT code, once with HSE06 and twice with dielectric-dependent PBE0, 6 runs (110 atoms): 297 to 519 s each on 16 vCPUs (AMD EPYC)."]}